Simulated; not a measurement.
{"formula": "Ba3MgTa2O9", "space_group": "P-3m1", "property": "effective masses", "method": {"name": "r²SCAN without spin–orbit coupling or phonons, as the bare bands' conductivity masses, averaged over each edge's carriers at 300 K", "program": "The DFT code and BoltzTraP2 26.3.1", "known_error": "In our tests against HSE06 with spin–orbit coupling, r²SCAN's mean masses were 8% off for the electrons of 12 semiconductors and 13% off for the holes of nine, which were mostly too light."}, "notes": ["A carrier's mass is the harmonic mean over directions.", "The distance to the next band is the least at one k-point, among the states within 0.1 eV of the edge.", "Spin–orbit coupling on its heavy atoms can change the masses markedly.", "The remaining notes are on the crystal's structure and ground state.", "In a wide-gap oxide of Ti, V, Nb, Ta, Mo or W, the gap in r²SCAN is typically 0 to 15% below the measured edge of absorption, by our tests."], "values": {"electron_mass_mₑ": 0.93, "electron_masses_by_direction_mₑ": {"in the ab plane": 0.82, "along c": 1.2}, "electron_density_of_states_mass_mₑ": 0.88, "effective_density_of_conduction_states_at_300_K_per_cm3": 2.1e+19, "conduction_bottom_at": "Γ", "distance_to_the_next_conduction_band_eV": 0.1, "hole_mass_mₑ": 2.1, "hole_masses_by_direction_mₑ": {"in the ab plane": 2.1, "along c": 2.2}, "hole_density_of_states_mass_mₑ": 6.9, "effective_density_of_valence_states_at_300_K_per_cm3": 4.6e+20, "valence_top_at": "A", "distance_to_the_next_valence_band_eV": 0.0}, "structure": {"cell": {"a": 5.781, "c": 7.102}, "sites": [["Ba", "1a", 0, 0, 0], ["Ba", "2d", "1/3", "2/3", 0.3363], ["Mg", "1b", 0, 0, 0.5], ["Ta", "2d", "1/3", "2/3", 0.823], ["O", "3e", 0.5, 0, 0], ["O", "6i", 0.1719, 0.8281, 0.6752]], "relaxed_in": "r²SCAN", "starting_structure": "a measured one from the Crystallography Open Database"}, "ground_state": {"method": "r²SCAN", "program": "dft", "energy_above_hull_meV_per_atom": 0, "magnetic_order": "none"}, "notes_on_the_results": {"notes": ["Three bands meet at the valence top."]}, "run_times": {"this_property": ["r²SCAN single point with band energies (15 atoms, 4×4×4 k-mesh, bands at 38 k-points): 21 s on 4 vCPUs (Intel Xeon).", "r²SCAN single point with band energies, 4 runs (15 atoms, 4×4×4 k-mesh): from 15 s (bands at 252 k-points) to 25 s (bands at 320 k-points) on 16 vCPUs, summing to 82 s.", "BoltzTraP2, band interpolation and Boltzmann transport (15 atoms, 10 bands, 483 irreducible k-points): 6 s on 4 vCPUs (AMD EPYC).", "Together these used 24 vCPU-minutes."]}}